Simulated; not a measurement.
{"material": "ZrW₂ on AlGaN₂(10-10)", "family": "contacts to nitride semiconductors", "design": {"semiconductor": "AlGaN2", "face": "(10-10)", "contact": "ZrW2"}, "name": "ZrW₂ on AlGaN₂(10-10)", "semiconductor": "AlGaN2", "semiconductor_face": "(10-10)", "contact": "ZrW2", "contact_structure": "relaxed from COD 1540828", "contact_space_group": "Fd-3m", "spin": "none, so any magnetic order is left out", "terminating_element": null, "segregated_element": null, "method": "Periodic cells of alternating semiconductor and contact, each with two interfaces and its own orientation of the contact, which takes the strain. The learned potential PET-MAD chose each cell's endings and arrangement. Our DFT code then relaxed all but the semiconductor's middle in r²SCAN (with that build's own PAW datasets, at 510 eV). That build's own runs of the bulk crystals set its energies and levels against tables of the crystals' lattices, energies of formation and HSE06 band edges. Those tables and the comparison with measurements were made beforehand, with older builds of our DFT code. A barrier joins r²SCAN's Fermi level to the bulk's HSE06 band edges through the electrostatic potential in that middle, with spin–orbit coupling in the valence edge. It is the named face's, and the interface energy is the mean of that face's and the opposite one's. The interface energy is against the bulk semiconductor and the strained contact, whose strain energy is the learned potential's, at the chemical potentials given, which are in the middle of any range that is left free, and against the pure element for any added atoms. That with no reservoir has each cell at the potentials that favour it least, of those that the two crystals allow with the difference between the two mixed elements held as given. A relaxation has settled once its forces are under 0.12 eV/Å and the next step promises under 0.03 eV, or once they are under 0.35 eV/Å and two steps have gained under 0.03 eV.", "check_against_measurements": {"summary": "This method failed its comparison with measurements on such contacts. Against published electron barriers of 13 contacts on GaN and AlN, it was 1.16 eV off (root mean square), though studies of n-type and p-type layers differ by more than that among themselves. Within one study, the difference between two contacts was 1.00 eV off, which is worse than the 0.42 eV of predicting none. AlGaN₂, BN, most compounds and interface energies are unchecked. That comparison came before the search was made to favour stoichiometric faces, and a rerun of most of its cases was still worse than predicting none. The calculated gaps of GaN and AlN are 3.15 and 5.61 eV, against a measured 3.43 (Liu et al., MRS Proceedings) and 6.02 (Physical Review B 82, 075208, 2010). So these values are this method's, and aren't known to be a real contact's.", "properties": {}}, "notes": ["with one cell, the barrier is that of the arrangement found, and another search could give a different one", "this face is nonpolar, but the ordered crystal's two sides differ, so the barrier is one side's, and is rough, as the potential's slope in the semiconductor's middle is followed in a straight line to the face", "every interface is clean and at 0 K; the search lets the outer 3 to 4 Å of each crystal mix, which for a reactive metal can take up most or all of the contact, as that may be only 11 Å thick", "the search is short and can miss the lowest arrangement, and the barriers have no image lowering or band bending", "the k-mesh is shifted to leave out the zone's centre, so states at a band's very edge aren't sampled; a negative barrier means that the Fermi level lies in the band, and its size is rough", "VASP supplied the band edges' small steps from the k-mesh to the true extrema, and the spin–orbit shift", "the two mixed elements' chemical potentials differ as the energies of formation of AlN and GaN do, or as nearly as the contact allows", "in choosing the cells, any more or less N than a stoichiometric face has was priced at whichever end of the semiconductor's range of chemical potentials favours it least", "AlGaN₂ is an ordered crystal, which stands for the alloy with equal parts"], "electron_barrier_eV": 1.6, "hole_barrier_eV": 2.58, "hse06_band_gap_eV": 4.18, "interface_energy_J_per_m2": 1.04, "interface_energy_with_no_reservoir_J_per_m2": 1.27, "values_are": "means over the cells", "cells_without_a_result": 0, "barrier_standard_error_eV": 0.27, "barrier_standard_error_is": "from the 0.27 eV by which such a contact's cells usually scatter", "chemical_potentials_against_the_elements_eV": {"Al": -2.6, "Ga": -0.65, "N": -0.65, "Zr": -0.21, "W": -0.1}, "cells": [{"contact_face": "(111)", "contact_strains_percent": [1.0, -5.5], "area_angstrom2": 48.1, "formula": "Al24Ga26N51W25Zr16", "electron_barrier_eV": 1.6, "hole_barrier_eV": 2.58, "interface_energy_J_per_m2": 1.04, "rough_electron_barrier_at_the_opposite_face_eV": 2.08, "k_mesh": [6, 4, 1], "largest_force_eV_per_angstrom": 0.114, "relaxation_settled": true, "thickest_mixed_layer_angstrom": 0.7, "contact_atoms": 41, "contact_atoms_over_3.6_angstrom_from_the_semiconductors": 26, "structure_from_the_learned_potential": {"lattice_angstrom": [[0.0, 5.098, 0.0], [-9.436, 0.0, 0.0], [3.226, -1.34, 38.701]], "species": ["W", "W", "W", "W", "W", "W", "Zr", "Zr", "W", "Ga", "Zr", "Zr", "N", "N", "N", "Ga", "N", "Al", "Al", "N", "Al", "N", "Ga", "N", "N", "N", "Ga", "Ga", "Al", "N", "Al", "N", "Al", "N", "Ga", "N", "Ga", "N", "Ga", "N", "Al", "N", "Al", "N", "Al", "N", "Ga", "N", "Ga", "N", "Ga", "N", "Al", "N", "Al", "N", "Al", "N", "Ga", "N", "Ga", "N", "Ga", "N", "Al", "N", "Al", "N", "Al", "N", "Ga", "N", "Ga", "N", "Ga", "N", "Al", "N", "Al", "N", "Al", "N", "Ga", "N", "Ga", "N", "Ga", "N", "Al", "Al", "Al", "N", "N", "N", "N", "Ga", "N", "Ga", "N", "Ga", "Al", "N", "N", "Al", "Al", "N", "N", "N", "Ga", "Ga", "N", "Ga", "Zr", "Zr", "W", "W", "Zr", "Zr", "W", "W", "W", "W", "W", "W", "Zr", "Zr", "W", "W", "Zr", "Zr", "W", "W", "W", "W", "W", "W", "Zr", "Zr", "W", "W", "Zr", "Zr"], "cartesian_positions_angstrom": [[-7.78, 4.665, -14.016], [-5.403, 0.869, -13.958], [-5.395, 3.419, -13.898], [-0.716, 0.885, -13.881], [-0.738, 3.434, -13.854], [-3.052, 2.164, -13.766], [-7.764, 2.077, -12.522], [-3.079, 4.868, -12.068], [-9.324, 4.803, -11.621], [-4.691, 2.145, -11.568], [-6.204, 4.714, -11.29], [-1.529, 2.398, -10.816], [-1.454, 0.296, -10.517], [-4.489, 0.476, -10.497], [-7.902, 0.681, -10.405], [-8.076, 2.777, -10.148], [-1.577, 3.119, -8.744], [-1.567, 5.02, -8.635], [-4.646, 5.113, -8.636], [-4.738, 3.262, -8.668], [-7.864, 0.096, -8.524], [-7.882, 3.305, -8.409], [-3.199, 2.543, -7.799], [-6.255, 0.628, -7.733], [-3.097, 0.574, -7.736], [-0.032, 0.585, -7.702], [-6.209, 2.587, -7.711], [-0.077, 2.535, -7.655], [-6.279, 0.013, -5.898], [-6.288, 3.22, -5.886], [-3.141, 0.0, -5.908], [-3.14, 3.196, -5.946], [-9.442, 0.008, -5.871], [-9.452, 3.217, -5.884], [-7.864, 2.55, -4.994], [-7.864, 0.584, -4.994], [-4.718, 2.55, -4.994], [-4.718, 0.584, -4.994], [-1.573, 2.55, -4.994], [-1.573, 0.584, -4.994], [-4.718, 0.012, -3.178], [-4.718, 3.217, -3.178], [-1.573, 0.012, -3.178], [-1.573, 3.217, -3.178], [-7.864, 0.012, -3.178], [-7.864, 3.217, -3.178], [-6.291, 2.55, -2.27], [-6.291, 0.584, -2.27], [-3.145, 2.55, -2.27], [-3.145, 0.584, -2.27], [-9.436, 2.55, -2.27], [-9.436, 0.584, -2.27], [-3.145, 0.012, -0.454], [-3.145, 3.217, -0.454], [-9.436, 0.012, -0.454], [-9.436, 3.217, -0.454], [-6.291, 0.012, -0.454], [-6.291, 3.217, -0.454], [-4.718, 2.55, 0.454], [-4.718, 0.584, 0.454], [-1.573, 2.55, 0.454], [-1.573, 0.584, 0.454], [-7.864, 2.55, 0.454], [-7.864, 0.584, 0.454], [-1.573, 0.012, 2.27], [-1.573, 3.217, 2.27], [-7.864, 0.012, 2.27], [-7.864, 3.217, 2.27], [-4.718, 0.012, 2.27], [-4.718, 3.217, 2.27], [-3.145, 2.55, 3.178], [-3.145, 0.584, 3.178], [-9.436, 2.55, 3.178], [-9.436, 0.584, 3.178], [-6.291, 2.55, 3.178], [-6.291, 0.584, 3.178], [-9.436, 0.012, 4.994], [-9.436, 3.217, 4.994], [-6.291, 0.012, 4.994], [-6.291, 3.217, 4.994], [-3.145, 0.012, 4.994], [-3.145, 3.217, 4.994], [-1.564, 2.553, 5.9], [-1.567, 0.587, 5.907], [-7.87, 2.552, 5.904], [-7.869, 0.585, 5.911], [-4.72, 2.549, 5.879], [-4.72, 0.589, 5.897], [-4.724, 5.113, 7.696], [-1.556, 5.111, 7.705], [-7.872, 5.107, 7.713], [-4.724, 3.222, 7.7], [-1.546, 3.216, 7.744], [-7.883, 3.211, 7.75], [-3.129, 0.596, 8.578], [-3.152, 2.547, 8.567], [-6.307, 0.581, 8.604], [-6.284, 2.533, 8.588], [-0.0, 0.582, 8.666], [-9.434, 2.55, 8.688], [-3.142, 5.129, 10.362], [-3.16, 3.257, 10.37], [-6.291, 3.224, 10.399], [-6.319, 5.103, 10.411], [-9.405, 5.116, 10.466], [-9.431, 3.208, 10.645], [-4.709, 0.664, 11.152], [-1.587, 0.575, 11.338], [-4.712, 2.684, 11.357], [-1.71, 2.566, 11.36], [-7.857, 0.507, 11.389], [-7.726, 2.428, 11.394], [-4.654, 0.656, 13.23], [-9.418, 3.52, 13.23], [-1.588, 0.836, 13.383], [-6.238, 3.245, 13.684], [-7.815, 0.874, 13.953], [-3.047, 3.28, 14.198], [-0.716, 2.096, 15.797], [-0.73, 4.662, 15.799], [-3.051, 0.787, 15.84], [-7.82, 3.382, 15.821], [-5.429, 2.062, 15.841], [-5.44, 4.614, 15.86], [-7.794, 0.82, 17.484], [-3.052, 3.349, 17.507], [-4.63, 0.808, 18.07], [-9.335, 3.361, 18.064], [-6.198, 3.36, 18.632], [-1.462, 0.809, 18.616], [-3.818, 2.08, 20.295], [-8.54, 4.636, 20.32], [-3.816, 4.633, 20.292], [-8.537, 2.085, 20.326], [-6.187, 0.812, 20.31], [-1.448, 3.361, 20.308], [-6.184, 3.357, 21.983], [-1.437, 0.814, 22.003], [-3.005, 3.349, 22.509], [-7.732, 0.819, 22.582], [-4.588, 0.8, 23.052], [-9.281, 3.368, 23.172]]}, "structure_relaxed_in_r2scan": {"lattice_angstrom": [[0.0, 5.098, 0.0], [-9.436, 0.0, 0.0], [3.251, -1.399, 38.717]], "species": ["W", "W", "W", "W", "W", "W", "Zr", "Zr", "W", "Ga", "Zr", "Zr", "N", "N", "N", "Ga", "N", "Al", "Al", "N", "Al", "N", "Ga", "N", "N", "N", "Ga", "Ga", "Al", "N", "Al", "N", "Al", "N", "Ga", "N", "Ga", "N", "Ga", "N", "Al", "N", "Al", "N", "Al", "N", "Ga", "N", "Ga", "N", "Ga", "N", "Al", "N", "Al", "N", "Al", "N", "Ga", "N", "Ga", "N", "Ga", "N", "Al", "N", "Al", "N", "Al", "N", "Ga", "N", "Ga", "N", "Ga", "N", "Al", "N", "Al", "N", "Al", "N", "Ga", "N", "Ga", "N", "Ga", "N", "Al", "Al", "Al", "N", "N", "N", "N", "Ga", "N", "Ga", "N", "Ga", "Al", "N", "N", "Al", "Al", "N", "N", "N", "Ga", "Ga", "N", "Ga", "Zr", "Zr", "W", "W", "Zr", "Zr", "W", "W", "W", "W", "W", "W", "Zr", "Zr", "W", "W", "Zr", "Zr", "W", "W", "W", "W", "W", "W", "Zr", "Zr", "W", "W", "Zr", "Zr"], "cartesian_positions_angstrom": [[-7.838, 4.708, -13.969], [-5.453, 0.905, -13.952], [-5.447, 3.457, -13.889], [-0.768, 0.93, -13.899], [-0.777, 3.486, -13.829], [-3.111, 2.215, -13.785], [-7.837, 2.126, -12.502], [-3.09, 4.915, -12.055], [-9.33, 4.861, -11.604], [-4.716, 2.2, -11.528], [-6.231, 4.754, -11.306], [-1.513, 2.421, -10.859], [-1.509, 0.284, -10.521], [-4.534, 0.497, -10.494], [-7.881, 0.7, -10.38], [-8.12, 2.779, -10.127], [-1.56, 3.112, -8.752], [-1.567, 5.011, -8.641], [-4.653, 5.105, -8.646], [-4.73, 3.251, -8.684], [-7.855, 0.088, -8.517], [-7.874, 3.299, -8.388], [-3.187, 2.534, -7.813], [-6.247, 0.621, -7.717], [-3.1, 0.566, -7.737], [-0.029, 0.584, -7.701], [-6.2, 2.582, -7.714], [-0.076, 2.533, -7.653], [-6.277, 0.011, -5.899], [-6.286, 3.219, -5.878], [-3.142, -0.001, -5.915], [-3.138, 3.195, -5.945], [-9.444, 0.008, -5.878], [-9.452, 3.218, -5.873], [-7.864, 2.55, -4.994], [-7.864, 0.584, -4.994], [-4.718, 2.55, -4.994], [-4.718, 0.584, -4.994], [-1.573, 2.55, -4.994], [-1.573, 0.584, -4.994], [-4.718, 0.012, -3.178], [-4.718, 3.217, -3.178], [-1.573, 0.012, -3.178], [-1.573, 3.217, -3.178], [-7.864, 0.012, -3.178], [-7.864, 3.217, -3.178], [-6.291, 2.55, -2.27], [-6.291, 0.584, -2.27], [-3.145, 2.55, -2.27], [-3.145, 0.584, -2.27], [-9.436, 2.55, -2.27], [-9.436, 0.584, -2.27], [-3.145, 0.012, -0.454], [-3.145, 3.217, -0.454], [-9.436, 0.012, -0.454], [-9.436, 3.217, -0.454], [-6.291, 0.012, -0.454], [-6.291, 3.217, -0.454], [-4.718, 2.55, 0.454], [-4.718, 0.584, 0.454], [-1.573, 2.55, 0.454], [-1.573, 0.584, 0.454], [-7.864, 2.55, 0.454], [-7.864, 0.584, 0.454], [-1.573, 0.012, 2.27], [-1.573, 3.217, 2.27], [-7.864, 0.012, 2.27], [-7.864, 3.217, 2.27], [-4.718, 0.012, 2.27], [-4.718, 3.217, 2.27], [-3.145, 2.55, 3.178], [-3.145, 0.584, 3.178], [-9.436, 2.55, 3.178], [-9.436, 0.584, 3.178], [-6.291, 2.55, 3.178], [-6.291, 0.584, 3.178], [-9.436, 0.012, 4.994], [-9.436, 3.217, 4.994], [-6.291, 0.012, 4.994], [-6.291, 3.217, 4.994], [-3.145, 0.012, 4.994], [-3.145, 3.217, 4.994], [-1.562, 2.555, 5.91], [-1.566, 0.59, 5.902], [-7.873, 2.554, 5.914], [-7.87, 0.588, 5.908], [-4.719, 2.549, 5.878], [-4.719, 0.593, 5.886], [-4.726, 5.118, 7.691], [-1.554, 5.118, 7.711], [-7.877, 5.113, 7.721], [-4.721, 3.227, 7.682], [-1.536, 3.222, 7.747], [-7.894, 3.216, 7.752], [-3.133, 0.611, 8.558], [-3.152, 2.56, 8.568], [-6.304, 0.593, 8.586], [-6.281, 2.541, 8.584], [-0.003, 0.591, 8.672], [-9.434, 2.558, 8.732], [-3.15, 5.152, 10.35], [-3.171, 3.282, 10.347], [-6.276, 3.246, 10.367], [-6.321, 5.119, 10.408], [-9.405, 5.135, 10.493], [-9.433, 3.223, 10.673], [-4.71, 0.685, 11.132], [-1.607, 0.62, 11.325], [-4.711, 2.73, 11.382], [-1.753, 2.627, 11.407], [-7.849, 0.533, 11.37], [-7.66, 2.449, 11.435], [-4.65, 0.661, 13.196], [-9.388, 3.458, 13.229], [-1.58, 0.773, 13.348], [-6.186, 3.268, 13.665], [-7.814, 0.843, 13.986], [-3.037, 3.273, 14.219], [-0.719, 2.07, 15.791], [-0.73, 4.636, 15.801], [-3.057, 0.767, 15.849], [-7.81, 3.363, 15.824], [-5.428, 2.043, 15.841], [-5.436, 4.595, 15.851], [-7.801, 0.805, 17.475], [-3.058, 3.327, 17.499], [-4.64, 0.786, 18.084], [-9.345, 3.343, 18.07], [-6.213, 3.337, 18.63], [-1.476, 0.791, 18.62], [-3.831, 2.06, 20.309], [-8.546, 4.621, 20.316], [-3.827, 4.611, 20.304], [-8.552, 2.072, 20.33], [-6.199, 0.79, 20.311], [-1.462, 3.342, 20.316], [-6.188, 3.342, 21.994], [-1.44, 0.801, 22.031], [-3.024, 3.329, 22.523], [-7.75, 0.81, 22.575], [-4.596, 0.781, 23.076], [-9.287, 3.362, 23.189]]}}], "notes_on_the_results": {"notes": ["the search could add or remove atoms at the chemical potentials given, as if from a reservoir, and the interface energy includes what that gained; had the two crystals been their only source, with pure elements left over or the alloy's proportions shifted, the same cells would give 1.27 J/m², or less if those elements reacted in turn"]}, "run_times": ["structure search with the learned potential PET-MAD (142 atoms): 539 s on 16 vCPUs (Intel Xeon).", "r²SCAN relaxation of a contact's cell in our DFT code (142 atoms): 382 s on 16 vCPUs (Intel Xeon).", "r²SCAN single point of a contact's cell in our DFT code (142 atoms): 315 s on 16 vCPUs (Intel Xeon).", "r²SCAN single point of the bulk semiconductor in our DFT code (4 atoms): 4 s on 16 vCPUs (AMD EPYC).", "r²SCAN single points of the bulk references in our DFT code, 4 runs (1 to 6 atoms): 4 to 18 s each on 8 vCPUs (AMD EPYC, Intel Xeon).", "r²SCAN single points of the bulk references in our DFT code, 3 runs (1 to 4 atoms): 4 to 7 s each on 16 vCPUs (AMD EPYC)."]}